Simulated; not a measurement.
{"reaction": "[MgF2]2 → 2 MgF2", "what": "Splitting the dimer of magnesium difluoride, in the gas", "about": "Each species is calculated as one uncharged molecule in vacuum, in its lowest form found, whatever its form in a real solid, liquid or vapour. Molecules are chosen to fill series, and some have never been made.", "series": ["Splitting the dimer of MF2, in the gas", "Splitting the dimer of MgZ2, in the gas"], "method": {"program": "The DFT code, in Gaussian basis sets, with all electrons and scalar relativity (X2C).", "structures": "Shapes, conformers and spins were searched with the learned potential OrbMol-v2. The lowest few of each spin were then relaxed in PBE0-D3(BJ), which also gave the harmonic vibrations. That used x2c-TZVPPall on C and H, and the energies' basis on other atoms.", "energies": "Single points on those structures, each with a search for lower electronic states, in x2c-TZVPPall (quadruple zeta from K on) with added diffuse functions, and with no counterpoise correction. Open shells are unrestricted, and so is a singlet where that lowers it. Each species has the spin that is lowest in ωB97M-V, which is the main method. ωB97M(2) is a double hybrid.", "CCSD(T)": "On restricted Hartree–Fock orbitals, in x2c-TZVPPall, plus MP2's change on going to x2c-QZVPPall with added diffuse functions. Hf to Hg instead have cc-pwCVTZ-PP and cc-pwCVQZ-PP, with core potentials. The valence is correlated, with any shells just under it, and the rest is frozen. It isn't extrapolated to a complete basis.", "thermal_terms": "An ideal gas at 1 bar, of rigid rotors with PBE0-D3(BJ)'s unscaled harmonic vibrations. The entropy of modes under about 100 cm⁻¹ is damped by Grimme's formula. Only one conformer counts, so entropies and free energies of floppy molecules are rough. All the methods share these terms, and the spin–orbit shift.", "charges_and_bond_orders": "Intrinsic charges and spin populations come from the DFT code's own form of intrinsic atomic orbitals, and bond orders are Wiberg–Mayer indices in similar orbitals.", "spin_orbit_coupling": "Only degenerate radicals' first-order lowering is counted, from their PBE0 orbitals, or for a free atom from the DFT code's built-in PBE atom."}, "check_against_measurements": "This reaction counts as unchecked, as the check had too few cases like it. On 20 measured enthalpies of splitting dimers (halides of Li, Na, K, Al, Ga, In, Sn and Fe, and Al2Me6), ωB97M-V is off by a mean of 5 kJ/mol (3.1%), and passes the marks that were set beforehand.", "check_of_the_search": "Of 139 random reactions that were searched again, with 2.5 times the effort and other random starts, 0 of 263 species and 2 of 32 saddles came out over 4 kJ/mol lower. The largest fall in a barrier was 41 kJ/mol (13%). The reaction enthalpies moved by a mean of 0.1 kJ/mol (0.04%). That leaves out 1 whose repeat hadn't ended.", "products_less_reactants": {"enthalpy_at_298_K_kJ_per_mol": {"ωB97M-V": 246.6, "PBE0-D3(BJ)": 247.3, "r²SCAN-D4": 255.0, "ωB97M(2)": 247.2, "CCSD(T)": 253.3}, "agreement": "The 5 values agree on its sign. They span 8 kJ/mol, or 3% of ωB97M-V's.", "its_parts_kJ_per_mol": {"ωB97M-V electronic energy": 249.6, "spin–orbit shift": 0.0, "PBE0-D3(BJ) zero-point energy": -5.2, "heating to 298 K": 2.1}, "PBE0-D3(BJ)_entropy_at_298_K_J_per_mol_K": 140, "ωB97M-V_Gibbs_energy_at_1_bar_kJ_per_mol": {"298 K": 205, "500 K": 175, "700 K": 146}, "D3(BJ)_dispersion's_part_of_PBE0's_value_kJ_per_mol": 5.0}, "ceilings_on_the_rate": {"method": "A rough ceiling, as no path was searched: the equilibrium constant, times the rate at which the two products would rejoin if every collision of hard spheres 5 Å across did so, and at most kT/h. A barrier to rejoining, a change of spin or the need to line up makes the real rate lower, perhaps by powers of ten. It's the forward rate alone, in the high-pressure limit, so a small molecule at a reactor's pressure can be far slower, and a surface far faster. The rates aren't checked against measurements, and an error of 10 kJ/mol changes one 8-fold at 300 °C. The methods share their entropies, whose error can be tenfold too, and isn't in the spread.", "200 °C": {"log10_of_the_rate_per_s": {"ωB97M-V": -10.3, "PBE0-D3(BJ)": -10.3, "r²SCAN-D4": -11.2, "ωB97M(2)": -10.3, "CCSD(T)": -11.0}, "spread_across_methods_in_powers_of_ten": 0.9, "in_ωB97M-V": {"set_by": "the products' parting", "ΔH_kJ_per_mol": 245, "log10_of_the_prefactor_of_exp(−ΔH/RT)_per_s": 16.8}}, "300 °C": {"log10_of_the_rate_per_s": {"ωB97M-V": -5.5, "PBE0-D3(BJ)": -5.6, "r²SCAN-D4": -6.3, "ωB97M(2)": -5.6, "CCSD(T)": -6.1}, "spread_across_methods_in_powers_of_ten": 0.8, "in_ωB97M-V": {"set_by": "the products' parting", "ΔH_kJ_per_mol": 245, "log10_of_the_prefactor_of_exp(−ΔH/RT)_per_s": 16.8}}, "400 °C": {"log10_of_the_rate_per_s": {"ωB97M-V": -2.2, "PBE0-D3(BJ)": -2.3, "r²SCAN-D4": -2.9, "ωB97M(2)": -2.2, "CCSD(T)": -2.7}, "spread_across_methods_in_powers_of_ten": 0.7, "in_ωB97M-V": {"set_by": "the products' parting", "ΔH_kJ_per_mol": 244, "log10_of_the_prefactor_of_exp(−ΔH/RT)_per_s": 16.7}}}, "species": [{"species": "[MgF2]2", "name": "magnesium difluoride dimer", "formula": "F4Mg2", "spin": "singlet", "starts_relaxed": {"by the learned potential": 56, "by DFT, until clearly higher": 3}, "in_PBE0-D3(BJ)": {"bonds_to_the_centre": [{"ligand": "F", "count": 2, "distances_Å": {"Mg–F": 1.749}, "bond_order": 0.24, "relaxed_force_constant_N_per_m": 337, "ligand's_intrinsic_charge_e": -0.89}, {"ligand": "F", "count": 2, "binds": "bridging", "distances_Å": {"Mg–F": [1.897, 1.897]}, "sum_of_those_bonds'_orders": 0.26, "ligand's_intrinsic_charge_e": -0.87}], "angles_degrees": {"F–Mg–F": [82, 139]}, "distance_between_the_centres_Å": 2.859, "bond_order_between_the_centres": 0.0, "centre's_charge_e": {"intrinsic": 1.76, "Bader": 1.79}, "dipole_moment_D": 0.03, "highest_filled_level_eV": -9.97, "orbital_gap_eV": 8.09, "zero_point_energy_kJ_per_mol": 26.3, "entropy_at_298_K_J_per_mol_K": 354, "strongest_harmonic_infrared_bands_[cm⁻¹,km/mol]": [[264, 185], [457, 43], [496, 219], [770, 357]], "atoms_Å": "Mg 0.000 0.000 0.000; F 1.312 -0.223 -1.134; F -0.728 1.369 1.093; Mg -2.151 0.368 1.848; F -3.470 0.596 2.973; F -1.421 -1.003 0.759"}}, {"species": "MgF2", "name": "magnesium difluoride", "formula": "F2Mg", "spin": "singlet", "starts_relaxed": {"by the learned potential": 8, "by DFT, until clearly higher": 3}, "in_PBE0-D3(BJ)": {"bonds_to_the_centre": [{"ligand": "F", "count": 2, "distances_Å": {"Mg–F": 1.747}, "bond_order": 0.24, "relaxed_force_constant_N_per_m": 345, "ligand's_intrinsic_charge_e": -0.9}], "angles_degrees": {"F–Mg–F": [180]}, "centre's_charge_e": {"intrinsic": 1.79, "Bader": 1.78}, "dipole_moment_D": 0.01, "highest_filled_level_eV": -10.28, "orbital_gap_eV": 8.51, "zero_point_energy_kJ_per_mol": 10.5, "entropy_at_298_K_J_per_mol_K": 247, "strongest_harmonic_infrared_bands_[cm⁻¹,km/mol]": [[162, 265], [877, 164]], "atoms_Å": "Mg 0.000 0.000 0.000; F 1.627 -0.171 0.613; F -1.627 0.170 -0.612"}}], "notes_on_the_results": {"remarks": ["The dimer is bridged by 2 F."]}, "run_times": ["search over shapes, conformers and spins, with the learned potential OrbMol-v2, 2 runs (3 to 6 atoms): 13 to 47 s each on 4 vCPUs (AMD EPYC).", "PBE0-D3(BJ) relaxations and vibrations, in the DFT code, 2 runs (3 to 6 atoms): 28 to 111 s each on 4 vCPUs (AMD EPYC).", "single points in four functionals, with PBE0's charges and bond orders, in the DFT code, 2 runs (3 to 6 atoms): 19 to 44 s each on 4 vCPUs (AMD EPYC).", "CCSD(T) in a triple-zeta basis, and MP2 in a quadruple-zeta one, in the DFT code (6 atoms): 29 s on 8 vCPUs (AMD EPYC).", "CCSD(T) in a triple-zeta basis, and MP2 in a quadruple-zeta one, in the DFT code (3 atoms): 5 s on 4 vCPUs (AMD EPYC)."]}